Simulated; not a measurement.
{"formula": "V3GaC2", "space_group": "P6_3/mmc", "property": "surface energy and work function", "of": {"face": "(0 0 0 1)", "terminations": ["V, with C at 1.06 Å beneath it as cut", "Ga, with V at 2.11 Å beneath it as cut"]}, "method": {"name": "r²SCAN on a slab", "program": "dft", "known_error": "In our r²SCAN tests, work functions were 0.2 eV too low on average and up to 0.7 (37 faces of 16 crystals), and five elements' mean surface energies within 21% of measurement; compounds' are untested."}, "notes": ["The surface stress is rough: in our test on one face of a metal, it went from 0.8 to 1.9 N/m with the mesh and the thickness.", "The cut breaks 40.7 V–Ga (2.70 Å) bonds per nm², for the two new faces together.", "The slab's two sides differ, so its energy and stress are their means, and any pair of numbers is in the order of the terminations.", "The slab is bare and stoichiometric. A learned potential (PET-OMat) chose its cut and starting positions, from which r²SCAN relaxed it, with its middle held. A reconstruction may have been missed, and no other thickness was tried."], "structure": {"cell": {"a": 2.919, "c": 17.603}, "sites": [["V", "2a", 0, 0, 0], ["V", "4f", "1/3", "2/3", 0.1303], ["Ga", "2b", 0, 0, 0.25], ["C", "4f", "1/3", "2/3", 0.57]], "relaxed_in": "r²SCAN", "starting_structure": "a calculated one, made by putting other elements into a structure from the Materials Project or the Crystallography Open Database and relaxing it with the learned potential PET-OMat", "slab": {"atoms": 12, "thickness_A": 17.6, "surface_cell": {"a": 2.92, "b": 2.92, "gamma": 120.0}}}, "values": {"mean_surface_energy_J_per_m2": 2.4, "work_function_eV": [4.61, 4.38], "mean_tensile_surface_stress_averaged_over_directions_N_per_m": 0.6, "outer_atoms_move_out_from_slab_middle_A": [{"V": -0.07}, {"Ga": 0.03}]}, "ground_state": {"method": "r²SCAN", "program": "dft", "energy_above_hull_meV_per_atom": 0, "magnetic_order": "none"}, "run_times": {"this_property": ["The learned potential PET-OMat, first guess at the structure, which DFT may not use (12 atoms): 6 s on 4 vCPUs (Intel Xeon).", "The learned potential PET-OMat, screening and relaxations of candidate slabs, 4 runs: from 27 s (at most 112 atoms, 1 face) to 2.8 min (at most 112 atoms, 13 faces) on 16 vCPUs, summing to 5.9 min.", "r²SCAN relaxation in a fixed cell (60 atoms, 39 k-points, cell with vacuum, 6 steps): 5 s on one H100 GPU.", "r²SCAN relaxation in a fixed cell (60 atoms, 39 k-points, cell with vacuum, 5 steps): 2.5 min on 16 vCPUs (AMD EPYC).", "r²SCAN single point (60 atoms, 76 k-points, cell with vacuum): 5 s on one H100 GPU.", "r²SCAN single point, 2 runs: 23 s (12 atoms, 1,976 k-points) and 4.1 min (60 atoms, 76 k-points, cell with vacuum) on 16 vCPUs.", "r²SCAN single point, 2 runs (12 atoms): 28 s (1,444 k-points) and 2.5 min (1,976 k-points) on 4 vCPUs (Intel Xeon).", "r²SCAN relaxation in a fixed cell (12 atoms, 169 k-points, cell with vacuum, 5 steps): 11 s on 16 vCPUs (AMD EPYC).", "r²SCAN single point (12 atoms, 361 k-points, cell with vacuum): 24 s on 4 vCPUs (AMD EPYC).", "Together these used 3.7 vCPU-hours and 10 s of an H100.", "These runs were for 3 cuts of its faces together."]}}